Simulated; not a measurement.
{"formula": "CrAsSe", "space_group": "Pca2_1", "property": "effective masses", "method": {"name": "r²SCAN without spin–orbit coupling or phonons, as the bare bands' conductivity masses, averaged over each edge's carriers at 300 K", "program": "The DFT code and BoltzTraP2 26.3.1", "known_error": "We have no test on magnets, whose masses depend strongly on the functional."}, "notes": ["A carrier's mass is the harmonic mean over directions.", "The distance to the next band is the least at one k-point, among the states within 0.1 eV of the edge.", "A density-of-states mass is that of one band with both spins which would hold as many carriers.", "The moments are held in their order, which a real crystal may have lost at 300 K. Another order, even of nearly the same energy, can halve or double a heavy mass.", "Coordinates of k are in the reciprocal axes of the conventional cell.", "The remaining notes are on the crystal's structure and ground state.", "r²SCAN can choose the wrong magnetic order, or give one to a crystal that really has none."], "caution": "Some of these results are doubtful; see the notes after them.", "structure": {"cell": {"a": 6.119, "b": 6.139, "c": 6.113}, "sites": [["Cr", "4a", 0.0022, 0.2479, 0], ["As", "4a", 0.1172, 0.1312, 0.3822], ["Se", "4a", 0.1118, 0.6385, 0.1107]], "relaxed_in": "r²SCAN", "starting_structure": "a calculated one from the Alexandria database"}, "values": {"electron_mass_mₑ": 0.73, "electron_masses_by_direction_mₑ": {"along c": 0.59, "along a": 0.82, "along b": 0.85}, "electron_density_of_states_mass_mₑ": 1.1, "effective_density_of_conduction_states_at_300_K_per_cm3": 2.9e+19, "conduction_bottom_at": "near k = (0.45, 0.5, 0.44)", "distance_to_the_next_conduction_band_of_its_spin_eV": 0.0, "distance_to_the_conduction_bottom_of_the_other_spin_eV": 0.42, "hole_mass_mₑ": 0.52, "hole_masses_by_direction_mₑ": {"along a": 0.49, "along c": 0.52, "along b": 0.56}, "hole_density_of_states_mass_mₑ": 2.3, "effective_density_of_valence_states_at_300_K_per_cm3": 8.9e+19, "valence_top_at": "near k = (0, 0.39, 0.37)", "distance_to_the_next_valence_band_of_its_spin_eV": 0.09, "distance_to_the_valence_top_of_the_other_spin_eV": 0.01}, "ground_state": {"method": "r²SCAN", "program": "dft", "energy_above_hull_meV_per_atom": 31, "magnetic_order": "ferromagnetic"}, "notes_on_the_results": {"notes": ["The valence band comes within 0.02 eV of its top at a point near k = (0.39, 0.35, 0.01) too.", "A check of the slopes at some points suggests that the interpolation makes the electrons about 7% too light.", "The remaining notes are on the crystal's structure and ground state.", "Without a U, the gap in r²SCAN of a compound with moments on an open d shell can be several times too narrow."]}, "run_times": {"this_property": ["r²SCAN single point with band energies, 7 runs (12 atoms, 200 k-points, spin-polarised): from 19 s (bands at 2 k-points) to 77 s (bands at 274 k-points) on 16 vCPUs, summing to 5.8 min.", "BoltzTraP2, band interpolation and Boltzmann transport (12 atoms, 16 bands, 781 irreducible k-points): 35 s on 4 vCPUs (AMD EPYC).", "Together these used 96 vCPU-minutes."]}}